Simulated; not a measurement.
{"subject": "Diffusion of one Ni adatom on Co(0001)", "series": ["Adatoms on Co(0001), in which the adatom changes", "Ni adatoms on metals' close-packed faces, in which the substrate's metal changes"], "substrate": "The cell has Co₆₄ and one adatom, in 10.06 × 10.06 Å at 60°, and is 22.0 Å high. It was cut from the hcp crystal (a = 2.516 Å in RPBE, and r²SCAN+rVV10's c/a of 1.626), with close-packed rows along x, and its lowest 32 atoms are held. In RPBE the slab's moments of over 0.3 μB are all parallel. The clean slab was relaxed in each semilocal method, also from one random shake, which found nothing lower by over 0.02 eV. No other reconstruction was tried, whatever the real face does.", "method": {"RPBE": "Plane-wave PAW in the DFT code, with a cutoff of 420 eV (the middle of a smooth one), 3 × 3 k-points centred on Γ, Gaussian smearing of 0.15 eV extrapolated to zero, and a dipole correction. Spin is collinear, with a free moment. Each site and saddle is converged to 0.03 eV/Å on DFT's own forces, and each saddle's DFT curvature along its path is negative or nearly zero, unless a doubt says otherwise. Forces had an SCF tolerance of 1e-6 eV an atom, which is looser than the default. Each energy had the default, and the program's search for lower electronic states. In a magnetic slab that search keeps the order of the slab's moments.", "r²SCAN+rVV10": "Converged in the same way at its own lattice constant (-2.1%), with a cutoff of 510 eV. Its points began at RPBE's, and it had no search of its own for other sites or paths.", "search": "The learned potential PET-OMat-S v1.0.0, corrected to this case's 11 RPBE points, proposed the structures. From 6 unlike places it found 2 sites and traced 2 paths between sites, and 4 exchanges with one surface atom, of which DFT followed the lowest if it came within about 0.6 eV of the hops. Every energy here is DFT's, but which sites a saddle joins, and the stability of each point in other directions, rest on that corrected potential. An exchange that DFT didn't follow can still end far below the adatom's lowest site.", "left_out": "The energies have no zero-point or thermal part, and no spin–orbit coupling. The cell is neutral, and the surface has no defects but those named."}, "known_errors": ["Against 87 measured barriers on flat faces, mostly of metals, r²SCAN+rVV10's median error is 26% (0.08 eV), more often too high than too low, which misses our mark of 20%. Between cases that share an adatom or a substrate and differ by over 0.1 eV, it has the right order in 169 of 186 pairs, with a mean error of 47% of the mean difference. The measurements have errors too, and those of different laboratories sometimes differ severalfold. On the 67 that all three have, the median errors are 25% in r²SCAN+rVV10, 26% in PBEsol and 19% in RPBE.", "Against 26 measured adsorption energies of metal atoms, nearly all on metals, r²SCAN+rVV10's median error is 26% (0.53 eV; always guessing the measured median gives 15%), and it binds too strongly in 21. That misses our mark of 10%.", "A harder search from other starts, begun on another potential, was made for 24 random cases of this sort. It changed none of 31 barriers by over 0.03 eV, and 2 more had a value in only one of the searches. Rearranged structures are only met by chance, and it met one over 0.1 eV below the usual search's lowest in 1 of those cases. In one its lowest site was 1.6 eV (20%) higher.", "In 15 random cases on flat metals, two more layers with a finer k-mesh and more vacuum changed barriers by a mean of 0.01 eV (2% of their mean size) and at most 0.03 eV, and adsorption energies by a mean of 0.04 eV (1% or less of their mean size) and at most 0.14 eV. In 1 case the larger cell gave no barrier. In one more the two cells' lowest sites were unlike structures, 2.8 eV apart.", "In 11 random cases on flat metals, a wider cell changed barriers by a mean of 0.01 eV (3% of their mean size) and at most 0.07 eV, and adsorption energies by a mean of 0.04 eV (1% of their mean size) and at most 0.11 eV. In one more the two cells' lowest sites were unlike structures, 1.1 eV apart."], "meanings": "An adsorption energy is from the clean slab and the free atom, and is negative where the atom binds. A barrier for hopping is the highest saddle on the lowest route that was found from the adatom's lowest site to a copy of it, less that site's energy. A structure counts as rearranged, and not as a site, if an atom of the slab has left its place, or if the adatom lies over 2 Å below where it would touch the slab from above (by covalent radii).", "energies_eV": {"barrier for hopping, in the easiest direction": {"RPBE": 0.142, "r²SCAN+rVV10": 0.048}, "adsorption energy": {"RPBE": -3.274, "r²SCAN+rVV10": -3.783}}, "rates_per_second": {"about": "At 25, 100, 250 and 400 °C, for crossing one copy of that saddle from the site that its barrier counts from, by transition-state theory with no tunnelling or recrossing. Every method takes RPBE's prefactors, which treat the adatom alone, on a held slab, as a quantum harmonic oscillator. The prefactors haven't been checked against measurements, and an error of 0.1 eV in a barrier changes a rate 49-fold at 25 °C and 5.6-fold at 400 °C.", "hopping, in the easiest direction": {"prefactor": "2.6e12, 2.6e12, 2.6e12, 2.6e12 (from vibrations of 3.0, 3.0 and 6.4 THz at the site, and 3.6 and 6.3 THz across the saddle)", "RPBE": "1.0e10, 3.2e10, 1.1e11, 2.3e11", "r²SCAN+rVV10": "4.0e11, 5.9e11, 9.0e11, 1.1e12"}}, "routes_in_RPBE": {"barrier for hopping, in the easiest direction": "Routes of this height span the whole plane. On the corrected potential one of them has 2 moves, of 1.5 and 1.5 Å, and advances by (-1.3, 2.2) Å."}, "sites_and_saddles_in_RPBE": {"lowest site": {"place": "an hcp hollow (above an atom of the second layer)", "nearest_neighbours_A": "3 Co at 2.32", "height_over_the_clean_slab's_outermost_atom_A": 1.79, "most_displaced_atom_of_the_slab": "Co, by 0.06 Å", "adatom's_Bader_charge_e": -0.04, "adatom's_Hirshfeld_moment_muB_along_the_top_layer's": 0.95, "change_in_the_work_function_eV": -0.39, "atoms_around_the_adatom_A": "Ni 0.00 0.00 0.00; Co -1.30 -0.75 -1.76; Co 0.00 1.50 -1.76; Co 1.30 -0.75 -1.76; Co 0.00 -2.90 -1.78; Co -2.51 1.45 -1.78; Co 2.51 1.45 -1.78; Co 0.00 0.00 -3.74"}, "saddle of the hop": {"energy_over_the_lowest_site_eV": 0.142, "place": "a bridge", "nearest_neighbours_A": "2 Co at 2.27, 1 Co at 2.61", "height_over_the_clean_slab's_outermost_atom_A": 1.81, "most_displaced_atom_of_the_slab": "Co, by 0.10 Å", "adatom's_Bader_charge_e": -0.04, "adatom's_Hirshfeld_moment_muB_along_the_top_layer's": 0.94, "change_in_the_work_function_eV": -0.4, "adatom's_rough_share_of_the_motion_along_the_path": 0.96, "atoms_around_the_adatom_A": "Ni 0.00 0.00 0.00; Co 0.81 1.08 -1.83; Co -0.53 -1.24 -1.83; Co -1.71 0.99 -1.71; Co 2.00 -1.15 -1.74; Co -0.49 3.19 -1.81; Co -3.01 -1.18 -1.81; Co 0.77 -0.45 -3.77; Co 3.30 1.01 -1.81; Co 0.77 -3.36 -1.81; Co -0.49 1.73 -3.77; Co -1.74 -0.44 -3.77"}, "other site 1": {"energy_over_the_lowest_site_eV": 0.113, "place": "an fcc hollow (above no atom of the second layer)", "nearest_neighbours_A": "3 Co at 2.33", "height_over_the_clean_slab's_outermost_atom_A": 1.82, "most_displaced_atom_of_the_slab": "Co, by 0.05 Å", "adatom's_Bader_charge_e": -0.04, "adatom's_Hirshfeld_moment_muB_along_the_top_layer's": 0.92, "change_in_the_work_function_eV": -0.4, "atoms_around_the_adatom_A": "Ni 0.00 0.00 0.00; Co 1.29 0.75 -1.79; Co 0.00 -1.49 -1.79; Co -1.30 0.75 -1.79; Co 2.51 -1.45 -1.81; Co 0.00 2.90 -1.81; Co -2.52 -1.45 -1.81; Co 1.25 -0.73 -3.78; Co 0.00 1.45 -3.78; Co -1.26 -0.73 -3.78"}}, "clean_surface": {"work_function_eV": {"RPBE": 4.75, "r²SCAN+rVV10": 5.11}, "top_layer's_d_band_centre_from_the_Fermi_level_eV": {"RPBE": {"Co": -1.36}}, "largest_Hirshfeld_moment_of_an_atom_muB": {"RPBE": 1.77, "r²SCAN+rVV10": 1.87}}, "free_atom": {"moment_muB": {"RPBE": 2.0, "r²SCAN+rVV10": 2.0}}, "run_times": ["r²SCAN+rVV10 relaxation of a bulk metal in the DFT code (2 atoms): 14 s on 8 vCPUs (AMD EPYC).", "r²SCAN+rVV10 relaxation of a clean slab (64 atoms): 1,000 s on 16 vCPUs (AMD EPYC).", "RPBE relaxation of a bulk metal in the DFT code (2 atoms): 13 s on 8 vCPUs (AMD EPYC).", "RPBE relaxation of a clean slab, 2 runs (64 atoms): 28 to 134 s each on 16 vCPUs (AMD EPYC).", "search for sites and paths on the learned potential PET-OMat-S v1.0.0 (65 atoms): 71 s on 8 vCPUs (Intel Xeon).", "RPBE single points that steer the search in the DFT code, 3 runs (65 atoms): 77 to 145 s each on 16 vCPUs (AMD EPYC 9R45, Intel Xeon 6975P-C).", "search for sites and paths on the learned potential PET-OMat-S v1.0.0, corrected to the DFT points so far, 2 runs (65 atoms): 103 to 137 s each on 8 vCPUs (AMD EPYC, Intel Xeon).", "RPBE points that settle a minimum, and its search for lower states, in the DFT code, 2 runs (65 atoms): 238 to 471 s each on 16 vCPUs (Intel Xeon).", "RPBE points that settle a saddle, and its search for lower states, in the DFT code (65 atoms): 235 s on 16 vCPUs (AMD EPYC).", "RPBE single point of a clean slab, with the search for lower states, in the DFT code (64 atoms): 142 s on 16 vCPUs (AMD EPYC).", "RPBE states of a free atom in the DFT code (1 atoms): 18 s on 8 vCPUs (AMD EPYC).", "RPBE single points for the adatom's vibrations in the DFT code, 2 runs (65 atoms): 198 to 288 s each on 16 vCPUs (AMD EPYC, Intel Xeon).", "r²SCAN+rVV10 single point of a clean slab, with the search for lower states, in the DFT code (64 atoms): 250 s on 16 vCPUs (AMD EPYC).", "r²SCAN+rVV10 states of a free atom in the DFT code (1 atoms): 150 s on 8 vCPUs (AMD EPYC).", "r²SCAN+rVV10 points that settle a minimum, and its search for lower states, in the DFT code, 2 runs (65 atoms): 524 to 1,062 s each on 16 vCPUs (AMD EPYC 9755, Intel Xeon).", "r²SCAN+rVV10 points that settle a saddle, and its search for lower states, in the DFT code (65 atoms): 1,718 s on 16 vCPUs (Intel Xeon)."]}